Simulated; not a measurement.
{"formula": "TlSmTe2", "space_group": "R-3m", "property": "quasiparticle band gap", "method": {"name": "G₀W₀ from r²SCAN, without phonons or spin–orbit coupling, but for the values that name the coupling", "program": "our DFT code", "known_error": "In our tests on nine simple compounds of Tl, Pb or Bi, G₀W₀ from r²SCAN was 0.3 eV too wide on average with spin–orbit coupling."}, "notes": ["The 4f electrons of Sm are held in the core, so this is the gap between the other bands, and any 4f level inside it is missed. There is no harder PAW file with that core, so every run has the usual one for Sm.", "Spin–orbit coupling on Te and Tl can narrow the gap by tenths of an eV or more where their p or d states form a band edge, above all a degenerate one.", "Our DFT code gives the quasiparticle levels, and our own scripts extrapolate them in plane waves and k-points and interpolate them onto a denser mesh of k-points.", "Coordinates of k are in the reciprocal axes of the conventional cell.", "The remaining notes are on the crystal's structure and ground state.", "Sm is calculated as trivalent, with its 4f electrons held in the core, so their moment and levels are left out. Its PAW file is pslibrary's, regenerated with an added f projector that was set by agreement with VASP.", "Sm's empty 4f level may really lie below the conduction band, and narrow the gap.", "The ground state's values with spin–orbit coupling are our DFT code's without it, plus the changes that VASP finds in r²SCAN, since our DFT code can't add it with our PAW files that hold 4f electrons in the core."], "caution": "Some of these results are doubtful; see the notes after them.", "values": {"band_gap_eV": 1.43, "gap_type": "indirect", "valence_top_at": "zone-boundary point k = (0, 0, 1.5)", "conduction_bottom_at": "zone-boundary point k = (0, 0.5, 1)", "least_direct_gap_eV": 2.37, "least_direct_gap_at": "zone-boundary point k = (0, 0, 1.5)", "numerical_error_eV": 0.09, "quasiparticle_weight_at_valence_top": 0.79, "quasiparticle_weight_at_conduction_bottom": 0.78, "gap_between_the_same_states_in_r²SCAN_eV": 0.73, "gap_between_the_same_states_with_bare_exchange_eV": 5.3, "band_gap_with_spin_orbit_eV": 1.32, "least_direct_gap_with_spin_orbit_eV": 2.2}, "structure": {"cell": {"a": 4.476, "c": 24.247}, "sites": [["Tl", "3a", 0, 0, 0], ["Sm", "3b", 0, 0, 0.5], ["Te", "6c", 0, 0, 0.2401]], "relaxed_in": "r²SCAN+rVV10", "starting_structure": "a calculated one from the Materials Project"}, "ground_state": {"method": "r²SCAN+rVV10", "program": "our DFT code", "energy_above_hull_meV_per_atom": 0, "band_gap_eV": 0.69, "band_gap_with_spin_orbit_eV": 0.58, "magnetic_order_without_4f_moments": "none"}, "notes_on_the_results": {"notes": ["G₀W₀ starts from r²SCAN without rVV10, whose gap on this structure is 0.73 eV.", "On 108 k-points, with the screening and the empty bands cut off at 100 eV, G₀W₀'s gap is an unconverged 1.22 eV. Extrapolating the mesh, from 64 and 108 points, changes that by +0.04 eV. Extrapolating the basis, by runs with harder PAW files and cutoffs of up to 260 eV on a coarser mesh, and by a remainder that is fitted to higher cutoffs in small cells, changes it by +0.18 eV. An edge lies between the mesh's points, where the correction is interpolated. The numerical error is about ±0.09 eV, mostly from carrying the basis's effect from the coarser mesh to the edge states.", "The gap with spin–orbit coupling is G₀W₀'s, less the 0.11 eV that the coupling takes from the gap in VASP's r²SCAN on this structure. That is only an estimate, and may be too wide, since VASP's band edges weren't searched for. The least direct gap with it is estimated in the same way. The coupling can't be added in our DFT code, since our PAW files with 4f electrons in the core are only scalar-relativistic.", "The remaining notes are on the crystal's structure and ground state.", "The ground state's band edges weren't searched for again with spin–orbit coupling, so its gap with that may be too wide."]}, "run_times": {"this_property": ["Our DFT code, G₀W₀@r²SCAN quasiparticle energies with their ground state, 5 runs (4 atoms): from 8 s (4 k-points, 346 bands, 100 eV screening cutoff) to 32 s (4 k-points, 1,367 bands, 260 eV screening cutoff) on 4 vCPUs (Intel Xeon), summing to 1.7 min.", "Our DFT code, G₀W₀@r²SCAN quasiparticle energies with their ground state (4 atoms, 108 k-points, 346 bands, 100 eV screening cutoff): 8 s on 16 vCPUs (AMD EPYC).", "Our DFT code, r²SCAN+rVV10 single point with band energies (4 atoms, 196 k-points, bands at 20 k-points): 14 s on 4 vCPUs (Intel Xeon).", "Together these used 9.7 vCPU-minutes."]}}